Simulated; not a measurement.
{"formula": "C6H18Cl4P2Si", "space_group": "P2_1/c", "property": "Bader charges", "method": {"name": "r²SCAN+rVV10, with Bader's analysis of the density", "program": "our DFT code", "known_error": "In our tests on over 100 crystals, our DFT code's and VASP's mean charges of an element differed by 0.01 e in the median, and by about 0.3 e at most, in perchlorates, where our DFT code's match a calculation with all the electrons."}, "notes": ["Sites are numbered by element in the order of the structure's list, and are given only where an element's atoms differ by 0.05 e or more.", "A Bader charge is not an oxidation state: in a salt it's usually smaller, and in an alloy it also counts how the atoms share the space.", "Our own script averages the atoms' charges, and gives any maximum of the density on a bond between two like atoms of a non-metal or metalloid to those atoms.", "The remaining notes are on the crystal's structure and ground state.", "In a crystal of molecules, the gap in r²SCAN+rVV10 was typically 35 to 45% narrower than by G₀W₀ in our tests."], "values": {"mean_charges_e": {"Si": 2.67, "C": -0.72, "P": 1.66, "H": 0.07, "Cl": -0.76}, "charges_of_unlike_sites_e": {"H1": 0.09, "H2": 0.07, "H3": 0.07, "H4": 0.06, "H5": 0.06, "H6": 0.08, "H7": 0.05, "H8": 0.08, "H9": 0.11}, "mean_basin_volumes_Å3": {"Si": 5.0, "C": 12.4, "P": 10.5, "H": 6.4, "Cl": 29.9}}, "structure": {"cell": {"a": 6.467, "b": 8.185, "c": 12.97, "beta": 101.86}, "sites": [["Si", "2a", 0, 0, 0], ["C", "4e", -0.0018, 0.1367, 0.635], ["C", "4e", 0.3328, 0.1476, 0.2284], ["C", "4e", 0.3573, 0.1766, 0.5379], ["P", "4e", 0.1791, 0.2125, 0.1029], ["H", "4e", 0.0756, 0.6839, 0.8028], ["H", "4e", 0.0864, 0.0259, 0.6625], ["H", "4e", 0.1222, 0.6109, 0.935], ["H", "4e", 0.2302, 0.0786, 0.2695], ["H", "4e", 0.2728, 0.1417, 0.4594], ["H", "4e", 0.3943, 0.2546, 0.275], ["H", "4e", 0.4124, 0.0672, 0.5837], ["H", "4e", 0.4624, 0.0702, 0.216], ["H", "4e", 0.4903, 0.2541, 0.5303], ["Cl", "4e", 0.1845, 0.6928, 0.6039], ["Cl", "4e", 0.2344, 0.5036, 0.3961]], "relaxed_in": "r²SCAN+rVV10", "starting_structure": "a measured one from the Crystallography Open Database"}, "ground_state": {"method": "r²SCAN+rVV10", "program": "our DFT code", "energy_above_hull_meV_per_atom": 3, "magnetic_order": "none"}, "run_times": {"this_property": ["Our DFT code, r²SCAN+rVV10 single point with Bader charges (62 atoms, 75 k-points): 48 s on 16 vCPUs (AMD EPYC)."]}}